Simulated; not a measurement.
{"formula": "YAuGe", "space_group": "P6_3mc", "property": "relaxed structure and ground state", "method": {"name": "r²SCAN+D3", "program": "dft", "in_general": "The crystal is relaxed with density functional theory in a plane-wave PAW code, using r²SCAN+D3, with spin. That is r²SCAN, a meta-GGA functional, with the D3(BJ) correction for dispersion forces. DFT starts from a learned potential's guess (PET-MAD or PET-OMat) where that lies near the starting structure, and from the starting structure too where the guess goes far. A few collinear magnetic orders are tried wherever a moment survives, and the relaxation keeps the starting symmetry unless such an order lowers it. All this is at 0 K, for perfectly ordered crystals, without zero-point energy, spin–orbit coupling or a Hubbard U. D3 adds an attraction between pairs of atoms, whose strength goes by their elements and their numbers of neighbours. It is used with Becke–Johnson damping and without its three-body term. D4 has one, but its pair terms differ too, since they depend on charges and have other fitted numbers. In the binding between layers, chains or molecules, that difference outweighed the triples in about half of 38 crystals that we compared. For some elements the pairs' strength can change abruptly with the number of neighbours, which put steps of up to 75 meV per atom in the energies of their measured crystals as we scaled the cells. Such steps turned up with Cr, Mn, Fe, Co, Ni, Ge, Mo, Tc, Ru, Pd, In, Sn, W, Re, Tl and Pb, though seldom with some of them."}, "notes": ["The dispersion term of r²SCAN+D3 can change abruptly with an atom's number of neighbours. As we scaled measured crystals' cells, this put steps of up to 5 meV per atom in the energies of some with Ge. We didn't check this crystal or its elements' references for such a step. One could make its cell and energy wrong."], "values": {"volume_Å3_per_atom": 20.56, "density_g_per_cm3": 9.65, "formation_energy_eV_per_atom": -0.937, "band_gap_eV": 0.0, "magnetic_order": "none"}, "structure": {"cell": {"a": 4.407, "c": 7.333}, "sites": [["Y", "2a", 0, 0, 0], ["Au", "2b", "1/3", "2/3", 0.2156], ["Ge", "2b", "1/3", "2/3", 0.7919]], "relaxed_in": "r²SCAN+D3", "starting_structure": "a measured one from the Crystallography Open Database", "before_relaxation": {"space_group": "P6_3mc", "cell": {"a": 4.41, "c": 7.309}, "sites": [["Y", "2a", 0, 0, 0], ["Au", "2b", "1/3", "2/3", 0.2159], ["Ge", "2b", "1/3", "2/3", 0.7909]]}}, "measured": ["Measured at an unlisted temperature: a = 4.410 Å and c = 7.309 Å (Schnelle et al., Journal of Physics Condensed Matter, 1997; COD 1510171). The relaxed volume is 0.2% larger. In the measured cell, the relaxed fractional coordinates put every atom within 0.01 Å of its measured place."], "notes_on_the_results": {"notes": ["Relaxed YAuGe: space group P6_3mc, 6 atoms in the primitive cell, 20.56 Å³ per atom, 9.65 g/cm³", "Neighbours: Y has 6 Ge (3 at 2.97 and 3 at 3.33 Å), 6 Au (3 at 3.00 and 3 at 3.29 Å) and 2 Y at 3.67 Å. Au has 4 Ge (3 at 2.61 and 1 at 3.11 Å) and 6 Y (3 at 3.00 and 3 at 3.29 Å). Ge has 4 Au (3 at 2.61 and 1 at 3.11 Å) and 6 Y (3 at 2.97 and 3 at 3.33 Å).", "Formation energy: −0.937 eV per atom, from hcp Y (space group P6_3/mmc, ferromagnetic in r²SCAN+D3, unlike the real metal; the moments lower it by about 40 meV per atom), fcc Au (space group Fm-3m) and Ge (space group Fd-3m).", "Magnetism: no moments. No lower state came from starting with parallel spins.", "Band gap (r²SCAN+D3): none, as the valence and conduction bands overlap, by at least 0.35 eV. The density of states at the Fermi level, averaged over about 0.1 eV, is 0.12 per eV per atom."]}, "run_times": {"this_calculation": ["r²SCAN+D3 single point, 5 runs (6 atoms): from 10 s (320 k-points, light settings) to 17 s (847 k-points) on 4 vCPUs (Intel Xeon), summing to 73 s.", "r²SCAN+D3 relaxation (6 atoms, 405 k-points, 6 steps): 23 s on 4 vCPUs (Intel Xeon).", "r²SCAN+D3 single point with band energies, 2 runs (6 atoms, 486 k-points): 12 s (bands at 13 k-points) and 34 s (bands at 155 k-points) on 4 vCPUs (Intel Xeon).", "r²SCAN+D3 single point with band energies (6 atoms, 486 k-points, bands at 470 k-points): 11 s on 16 vCPUs (AMD EPYC).", "s-dftd3, D3 dispersion energies at several volumes (6 atoms): 1 s on 4 vCPUs (Intel Xeon).", "Together these used 12 vCPU-minutes."]}}